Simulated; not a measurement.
{"formula": "CdTe", "space_group": "F-43m", "property": "a dopant's or impurity's charge states, levels and formation energy", "of": {"defect": "Ge on Te's site"}, "series": ["Guests on Te's site in CdTe (F-43m)", "Ge on Te's site in different crystals"], "results": {"r²SCAN+rVV10": {"method": {"name": "r²SCAN+rVV10 supercell at one k-point, searched from several starting structures in PBEsol, corrected for its size, and set against HSE06's band edges, with the energies of the states that are stable or nearly so from a larger supercell of 128 atoms at four k-points", "program": "VASP 6.6.1 for the supercells and the alignment of the band edges, and our DFT code for the host's permittivities, gap in HSE06 and competing phases, with our own scripts for the search, the relaxations and the size correction", "known_error": "As it's run here, against 16 measured levels of s and p elements on a site (12 in Si or Ge), this method was 0.09 eV off on average, or 7% of the gap (34% at worst), where guessing mid-gap is 31% off. That passed our mark. It gave no value for 2 more. The tests of the method as it's run here weren't blind: the calculation, and our rules for which values count, were refined after results on those cases had been seen, though nothing was fitted to them. Localised holes have come out as much as 0.8 eV too deep, which for Zn in Ga₂O₃ was 108% of the measured depth. Formation energies were checked only for 8 interstitial 3d metals in Si, and were 0.43 eV (16%) from measured ones on average, and mostly too low.", "formation_energies": "They are VASP's, all raised by 0.05 eV, which is our DFT code's difference from it on single points at a charge of −2, each with its own elements. That is because VASP's PAW files here are lighter."}, "values": {"host_band_gap_in_HSE06_eV": 1.57, "stable_charges": [2, 0, -1, -2], "further_charges_may_be_stable": true, "transition_levels": [{"charges": "+2/0", "above_valence_band_eV": 0.3, "below_conduction_band_eV": 1.27}, {"charges": "0/-1", "above_valence_band_eV": null, "below_conduction_band_eV": null}, {"charges": "-1/-2", "rests_on": "the carrier's orbital in the distorted cell without it, which avoids self-interaction", "above_valence_band_eV": 1.31, "below_conduction_band_eV": 0.26, "kind": "hole localised at the defect"}], "formation_energy_with_fermi_level_at_valence_band_top_eV": {"+4": 1.71, "+3": 1.9, "+2": 1.65, "+1": 2.05, "0": 2.26, "-1": 2.91, "-2": 4.22}, "formation_energy_with_fermi_level_in_mid_gap_eV": 2.12, "growth_for_these_energies": {"favours_the_defect": "most", "chemical_potentials_from_elements_at_0_K_eV": {"Ge": 0.0, "Te": -1.03}, "in_equilibrium_with": ["elemental Cd", "elemental Ge"]}, "unpaired_electrons": {"+2": 0, "0": null, "-1": 1, "-2": 0}, "capture_of_a_carrier": {"check_of_the_relaxation_energy": {"method": "r²SCAN+rVV10 in VASP, on its own structures, corrected for each cell's size", "in_the_first_supercell_at_one_k_point_eV": 1.45, "in_128_atoms_with_four_k_points_eV": 1.08, "note": "With those four the defect's level is a partly filled band, which can hide a real Jahn–Teller distortion, so that cell's value may itself be too low."}, "doubt": "In r²SCAN+rVV10 a larger supercell with four k-points makes the relaxation energy 26% lower. With those four the defect's level is a partly filled band, which can hide a real Jahn–Teller distortion, so that cell's value may itself be too low. Neither cell's value is known to be right. This capture's own is the first cell's, so it and the distance, Huang–Rhys factor, barrier and emission that go with it can't be trusted. The zero-phonon line doesn't depend on it.", "charge_before": 2, "captures": "electron", "zero_phonon_line_eV": 1.18, "relaxation_energy_eV": 1.45, "mean_phonon_energy_meV": null, "huang_rhys_factor": null, "classical_barrier_to_nonradiative_capture_eV": null, "emission_peak_if_radiative_eV": null, "emission_width_at_300_K_eV": null}}, "bader_charges": {"method": "Bader's partition of r²SCAN+rVV10's density in our DFT code, on VASP's structures and spins, in units of e. They are usually much smaller than formal charges.", "by_the_cell's_charge": {"+2": {"guest": 0.15, "atom_that_it_replaces": -0.61, "nearest_neighbours": [{"element": "Cd", "count": 2, "mean_charge": 0.49, "in_the_perfect_crystal": 0.61}, {"element": "Te", "count": 2, "mean_charge": -0.52, "in_the_perfect_crystal": -0.61}]}, "0": {"guest": -0.29, "atom_that_it_replaces": -0.61, "nearest_neighbours": [{"element": "Cd", "count": 4, "mean_charge": 0.5, "in_the_perfect_crystal": 0.61}]}, "−2": {"guest": -0.44, "atom_that_it_replaces": -0.61, "nearest_neighbours": [{"element": "Cd", "count": 4, "mean_charge": 0.41, "in_the_perfect_crystal": 0.61}]}}}, "second_code": {"method": "Our DFT code repeated the stable states in r²SCAN+rVV10 as single points on VASP's structures and spins, with its own PAW files and its own energies of the elements. It then searched each for a lower electronic state, with the spin free and the atoms held. The structures, the band edges, any change in a larger supercell and any hydrogen-like estimate are taken from the first calculation, so those aren't checked. For a localised carrier only the closed shell at its structure was repeated, since its energy is taken from that.", "levels_above_valence_band": {"(+2/0)": {"VASP_eV": 0.3, "dft_eV": 0.34, "difference_as_percent_of_the_gap": 2.5}, "(−1/−2)": {"VASP_eV": 1.31, "dft_eV": 1.31, "difference_as_percent_of_the_gap": -0.3}}, "formation_energy_from_the_elements_in_mid_gap": {"VASP_eV": 3.1, "dft_eV": 3.15, "difference_as_percent": 1.6}, "search_by_charge": {"+2": "It found no state more than 0.05 eV lower.", "0": "It found no state more than 0.05 eV lower.", "−2": "It found no state more than 0.05 eV lower."}}}, "HSE06": {"method": {"name": "HSE06 supercell at one k-point, with the atoms relaxed from where r²SCAN+rVV10 left them after a search in PBEsol, and corrected for its size, with r²SCAN+rVV10's changes of energy in a larger supercell of 128 atoms at four k-points", "program": "Our DFT code, after the semilocal runs in VASP 6.6.1, with our own scripts for the search, the relaxations and the size correction", "known_error": "As it's run here, against 18 measured levels of s and p elements on a site (13 in Si or Ge), this method was 0.08 eV off on average, or 9% of the gap (36% at worst), and mostly too high, where guessing mid-gap is 32% off. That passed our mark. The tests of the method as it's run here weren't blind: the calculation, and our rules for which values count, were refined after results on those cases had been seen, though nothing was fitted to them. It usually binds a localised hole less deeply than the study in r²SCAN does."}, "values": {"host_band_gap_eV": 1.57, "stable_charges": [4, 2, 0, -1, -2], "further_charges_may_be_stable": true, "transition_levels": [{"charges": "+4/+2", "above_valence_band_eV": 0.07, "below_conduction_band_eV": 1.5}, {"charges": "+2/0", "above_valence_band_eV": 0.44, "below_conduction_band_eV": 1.13}, {"charges": "0/-1", "above_valence_band_eV": 0.74, "below_conduction_band_eV": 0.84}, {"charges": "-1/-2", "above_valence_band_eV": 1.29, "below_conduction_band_eV": 0.29}], "capture_of_a_carrier": {"charge_before": 0, "captures": "electron", "zero_phonon_line_eV": 0.84, "relaxation_energy_eV": null, "mean_phonon_energy_meV": null, "huang_rhys_factor": null, "classical_barrier_to_nonradiative_capture_eV": null, "emission_peak_if_radiative_eV": null, "emission_width_at_300_K_eV": null}}}, "DD-RSH-CAM": {"method": {"name": "DD-RSH-CAM supercell at one k-point, with the atoms relaxed from where r²SCAN+rVV10 left them after a search in PBEsol, and corrected for its size, with r²SCAN+rVV10's changes of energy in a larger supercell of 128 atoms at four k-points", "program": "Our DFT code, after the semilocal runs in VASP 6.6.1, with our own scripts for the search, the relaxations and the size correction", "known_error": "As it's run here, against 16 measured levels of s and p elements on a site (13 in Si or Ge), this method was 0.10 eV off on average, or 10% of the gap (42% at worst), and mostly too high, where guessing mid-gap is 31% off. That passed our mark. It gave no value for 2 more. The tests of the method as it's run here weren't blind: the calculation, and our rules for which values count, were refined after results on those cases had been seen, though nothing was fitted to them. Localised holes have come out over 1 eV too deep, which for Li in MgO is over 150% of the measured depth."}, "values": {"host_band_gap_eV": 1.96, "stable_charges": [4, 2, 0, -1, -2], "further_charges_may_be_stable": true, "transition_levels": [{"charges": "+4/+2", "above_valence_band_eV": 0.22, "below_conduction_band_eV": 1.75}, {"charges": "+2/0", "above_valence_band_eV": 0.62, "below_conduction_band_eV": 1.34}, {"charges": "0/-1", "above_valence_band_eV": 0.96, "below_conduction_band_eV": 1.0}, {"charges": "-1/-2", "above_valence_band_eV": 1.52, "below_conduction_band_eV": 0.44}], "capture_of_a_carrier": {"charge_before": 0, "captures": "electron", "zero_phonon_line_eV": 1.0, "relaxation_energy_eV": null, "mean_phonon_energy_meV": null, "huang_rhys_factor": null, "classical_barrier_to_nonradiative_capture_eV": null, "emission_peak_if_radiative_eV": null, "emission_width_at_300_K_eV": null}}}}, "agreement": "The functionals r²SCAN+rVV10, HSE06 and DD-RSH-CAM agree that this defect can turn positive (a donor level) or negative (an acceptor level), but not on its charges: in r²SCAN+rVV10 it is stable at a charge of +2, 0, −1 and −2; in HSE06 and DD-RSH-CAM at +4, +2, 0, −1 and −2. A level counts here however deep it is, and needn't dope the crystal. Further charges may be stable in each. Of the levels that can be compared, (+2/0) differs most: r²SCAN+rVV10, HSE06 and DD-RSH-CAM put it 19%, 28% and 32% of the way up their gaps, and differ by 13% of the gap. Levels that aren't settled in r²SCAN+rVV10 are left out of this comparison, and may differ more. These results aren't independent: the hybrids start from r²SCAN+rVV10's structures and spins, or from each other's, and try no other charge, and r²SCAN+rVV10 takes HSE06's band edges. At a charge of 0 their spins differ, with a net moment of 2 μB in r²SCAN+rVV10, 0 μB in HSE06 and 0 μB in DD-RSH-CAM.", "formation_energy_from_the_elements_in_mid_gap": {"about": "The guest comes from its element at 0 K, and any atom that it replaces returns to its own, so no compound limits their chemical potentials. The Fermi level is in the middle of HSE06's gap, and each method has its own lowest charge there. The elements have r²SCAN's structures and magnetic orders in each method, but for weak moments and moves worth under 0.05 eV, and any change that r²SCAN found in a larger supercell is added in each. Unless it's noted otherwise, the r²SCAN and rev-vdW-DF2 values are VASP's, shifted by our DFT code's difference from it on single points in r²SCAN. The HSE06 value comes from the same code and supercells as its levels, with no dispersion forces. The rev-vdW-DF2 value comes from single points in VASP on r²SCAN's structures and spins, at each charge within 0.5 eV of the lowest in r²SCAN. HSE06's and rev-vdW-DF2's formation energies haven't been checked against measurements.", "r²SCAN+rVV10": {"program": "VASP, shifted towards our DFT code", "charge": -1, "energy_eV": 3.15}, "HSE06": {"program": "our DFT code", "charge": -1, "energy_eV": 3.35, "by_charge_with_fermi_level_at_valence_band_top_eV": {"+4": 2.37, "+2": 2.51, "0": 3.4, "−1": 4.14, "−2": 5.43}}, "rev-vdW-DF2": {"no_value": "In r²SCAN the state in mid-gap has a localised carrier that this functional isn't expected to hold, so it wasn't run."}, "agreement": {"on_the_sign": "they agree", "spread_eV": 0.2, "spread_as_percent_of_the_mean_size": 6}}, "explaining_quantities": {"about": "These are for the first supercell, and the charges that came out stable, except those whose energy is only an estimate. Each functional relaxes from the last one's structure, and stops once it's predicted to gain under 8 meV more (16 in r²SCAN, after its first step), so distances may be a few hundredths of an Å off its own minimum, or still the last one's. One k-point can split bonds that should be equal, by as much as 6% for a soft centre in a narrow gap, and so a splitting of that size doesn't show a real distortion. A guest's move off its site may be false too. Orbitals are Kohn–Sham ones at the supercell's one k-point, which misses the band edges, and count from that functional's own valence-band top with no correction for the cell's charge, so they aren't transition levels. The nearest atoms needn't all be bonded.", "host_band_edges_on_r²SCAN+rVV10's_structure_with_the_mean_potentials_aligned": {"r²SCAN+rVV10": {"valence_band_top_eV": 0.0, "conduction_band_bottom_eV": 1.17}, "HSE06": {"valence_band_top_eV": -0.25, "conduction_band_bottom_eV": 1.32}}, "host_static_permittivity_in_r²SCAN_principal_values": [10.4, 10.4, 10.4], "r²SCAN+rVV10": {"moments_and_shares": "within VASP's atomic spheres", "nearest_atoms_of_the_replaced_atom_Å": {"Cd": [2.81, 2.82, 2.83, 2.83]}, "by_charge": {"+2": {"nearest_atoms_Å": {"Cd": [2.5, 2.8], "Te": [2.76, 2.77]}, "guest_off_its_site_Å": 1.99, "largest_move_of_a_host_atom_Å": 1.43, "the_cell's_moment_μB": 0, "highest_filled_orbital": {"eV": -0.15, "percent_on_the_guest": 3}, "lowest_empty_orbital": {"eV": 1.62, "percent_on_the_guest": 26}}, "0": {"is_settled": false, "no_atom_moved_in_this_functional": true, "nearest_atoms_Å": {"Cd": [2.59, 2.63, 2.74, 2.74]}, "guest_off_its_site_Å": 0.07, "largest_move_of_a_host_atom_Å": 0.27, "the_cell's_moment_μB": 2, "moment_on_the_guest_μB": 0.45, "highest_filled_orbital": {"eV": 0.04, "percent_on_the_guest": 11}, "lowest_empty_orbital": {"eV": 0.55, "percent_on_the_guest": 33}}, "-1": {"nearest_atoms_Å": {"Cd": [2.55, 2.55, 2.63, 2.63]}, "guest_off_its_site_Å": 0.1, "largest_move_of_a_host_atom_Å": 0.36, "percent_of_the_trapped_carrier_on_the_guest": 33}, "-2": {"no_atom_moved_in_this_functional": true, "nearest_atoms_Å": {"Cd": [2.52, 2.53, 2.53, 2.53]}, "guest_off_its_site_Å": 0.07, "largest_move_of_a_host_atom_Å": 0.35, "the_cell's_moment_μB": 0, "highest_filled_orbital": {"eV": 0.67, "percent_on_the_guest": 28}, "lowest_empty_orbital": {"eV": 2.2, "percent_on_the_guest": 1}}}}, "HSE06": {"moments_and_shares": "Hirshfeld's and Voronoi's, in our DFT code", "nearest_atoms_of_the_replaced_atom_Å": {"Cd": [2.81, 2.82, 2.83, 2.83]}, "by_charge": {"+4": {"nearest_atoms_Å": {"Te": [2.78, 2.79, 2.79], "Cd": [3.6]}, "guest_off_its_site_Å": 2.64, "largest_move_of_a_host_atom_Å": 0.72, "the_cell's_moment_μB": 0, "highest_filled_orbital": {"eV": -0.2, "percent_on_the_guest": 0}, "lowest_empty_orbital": {"eV": 1.26, "percent_on_the_guest": 37}}, "+2": {"nearest_atoms_Å": {"Cd": [2.51, 2.81], "Te": [2.75, 2.76]}, "guest_off_its_site_Å": 2.0, "largest_move_of_a_host_atom_Å": 1.44, "the_cell's_moment_μB": 0, "highest_filled_orbital": {"eV": -0.16, "percent_on_the_guest": 5}, "lowest_empty_orbital": {"eV": 2.13, "percent_on_the_guest": 20}}, "0": {"nearest_atoms_Å": {"Cd": [2.6, 2.6, 2.82, 2.84], "Te": [2.78]}, "guest_off_its_site_Å": 0.8, "largest_move_of_a_host_atom_Å": 1.25, "the_cell's_moment_μB": 0, "highest_filled_orbital": {"eV": 0.19, "percent_on_the_guest": 26}, "lowest_empty_orbital": {"eV": 2.26, "percent_on_the_guest": 12}}, "-1": {"nearest_atoms_Å": {"Cd": [2.55, 2.56, 2.65, 2.66]}, "guest_off_its_site_Å": 0.13, "largest_move_of_a_host_atom_Å": 0.35, "the_cell's_moment_μB": 1, "moment_on_the_guest_μB": 0.41, "highest_filled_orbital": {"eV": 0.29, "percent_on_the_guest": 30}, "lowest_empty_orbital": {"eV": 1.35, "percent_on_the_guest": 35}}, "-2": {"nearest_atoms_Å": {"Cd": [2.53, 2.52, 2.53, 2.53]}, "guest_off_its_site_Å": 0.06, "largest_move_of_a_host_atom_Å": 0.34, "the_cell's_moment_μB": 0, "highest_filled_orbital": {"eV": 0.68, "percent_on_the_guest": 29}, "lowest_empty_orbital": {"eV": 2.65, "percent_on_the_guest": 1}}}}, "DD-RSH-CAM": {"moments_and_shares": "Hirshfeld's and Voronoi's, in our DFT code", "nearest_atoms_of_the_replaced_atom_Å": {"Cd": [2.81, 2.82, 2.83, 2.83]}, "by_charge": {"+4": {"nearest_atoms_Å": {"Te": [2.78, 2.79, 2.79], "Cd": [3.58]}, "guest_off_its_site_Å": 2.63, "largest_move_of_a_host_atom_Å": 0.7, "the_cell's_moment_μB": 0, "highest_filled_orbital": {"eV": -0.21, "percent_on_the_guest": 0}, "lowest_empty_orbital": {"eV": 1.54, "percent_on_the_guest": 36}}, "+2": {"nearest_atoms_Å": {"Cd": [2.53, 2.81], "Te": [2.74, 2.75]}, "guest_off_its_site_Å": 1.99, "largest_move_of_a_host_atom_Å": 1.46, "the_cell's_moment_μB": 0, "highest_filled_orbital": {"eV": -0.14, "percent_on_the_guest": 10}, "lowest_empty_orbital": {"eV": 2.46, "percent_on_the_guest": 20}}, "0": {"nearest_atoms_Å": {"Cd": [2.61, 2.61, 2.83, 2.85], "Te": [2.78]}, "guest_off_its_site_Å": 0.8, "largest_move_of_a_host_atom_Å": 1.24, "the_cell's_moment_μB": 0, "highest_filled_orbital": {"eV": 0.27, "percent_on_the_guest": 29}, "lowest_empty_orbital": {"eV": 2.61, "percent_on_the_guest": 13}}, "-1": {"nearest_atoms_Å": {"Cd": [2.56, 2.56, 2.66, 2.66]}, "guest_off_its_site_Å": 0.14, "largest_move_of_a_host_atom_Å": 0.35, "the_cell's_moment_μB": 1, "moment_on_the_guest_μB": 0.43, "highest_filled_orbital": {"eV": 0.38, "percent_on_the_guest": 32}, "lowest_empty_orbital": {"eV": 1.69, "percent_on_the_guest": 36}}, "-2": {"nearest_atoms_Å": {"Cd": [2.53, 2.53, 2.53, 2.53]}, "guest_off_its_site_Å": 0.06, "largest_move_of_a_host_atom_Å": 0.34, "the_cell's_moment_μB": 0, "highest_filled_orbital": {"eV": 0.77, "percent_on_the_guest": 31}, "lowest_empty_orbital": {"eV": 3.04, "percent_on_the_guest": 1}}}}}, "structure": {"host": {"relaxed_in": "r²SCAN+rVV10", "relaxed_by": "our DFT code", "cell": {"a": 6.517}, "sites": [["Cd", "4a", 0, 0, 0], ["Te", "4c", 0.25, 0.25, 0.25]], "starting_structure": "a measured one from the Crystallography Open Database"}, "defect_in_r²SCAN+rVV10": {"supercell_vectors_Å": [[9.775, 0.0, -9.775], [0.0, 9.775, -9.775], [9.775, 9.775, 0.0]], "the_16_nearest_atoms_from_the_guest_by_charge_Å": {"+2": [["Cd", -1.44, 1.42, -1.48], ["Te", -2.33, -0.57, 1.37], ["Te", 0.56, 2.38, 1.31], ["Cd", 2.0, -1.94, 0.23], ["Cd", -0.97, -2.24, 3.2], ["Cd", 2.26, 1.08, 3.17], ["Te", 0.6, -3.94, 1.59], ["Te", 3.97, -0.51, 1.58], ["Cd", -4.15, -2.17, -0.18], ["Cd", 2.23, 4.2, -0.19], ["Te", 0.7, -0.64, 4.76], ["Cd", -1.34, -2.61, -3.91], ["Cd", 2.7, 1.38, -3.89], ["Te", -2.53, -3.87, -1.77], ["Te", 3.95, 2.61, -1.78], ["Te", -3.19, 3.29, -2.16]], "0, not settled": [["Cd", -1.56, -1.35, -1.57], ["Cd", 1.6, -1.31, 1.62], ["Cd", -1.52, 1.59, 1.63], ["Cd", 1.61, 1.6, -1.54], ["Te", -3.21, -3.16, -0.02], ["Te", -0.02, -3.17, -3.21], ["Te", 3.24, -3.14, 0.08], ["Te", 0.06, -3.15, 3.25], ["Te", -3.2, 3.27, 0.05], ["Te", 0.02, 3.27, -3.21], ["Te", 3.27, 0.02, -3.23], ["Te", -3.23, 0.03, 3.29], ["Te", 3.25, 3.28, 0.03], ["Te", 0.03, 3.28, 3.27], ["Te", -3.29, 0.05, -3.28], ["Te", 3.33, 0.07, 3.34]], "-1": [["Cd", -1.49, -1.43, -1.49], ["Cd", 1.46, -1.42, 1.53], ["Cd", 1.37, 1.75, -1.39], ["Cd", -1.41, 1.69, 1.43], ["Te", 3.18, 0.18, -3.17], ["Te", -3.19, 0.14, 3.18], ["Te", 3.24, -3.15, 0.03], ["Te", -0.02, -3.16, -3.26], ["Te", -3.25, -3.17, -0.02], ["Te", 0.01, -3.18, 3.27], ["Te", 3.24, 0.04, 3.23], ["Te", -3.23, 0.04, -3.24], ["Te", -3.23, 3.35, -0.02], ["Te", 0.02, 3.36, 3.23], ["Te", 3.25, 3.37, -0.01], ["Te", -0.01, 3.38, -3.27]], "-2": [["Cd", 1.46, 1.42, -1.49], ["Cd", 1.41, -1.54, 1.42], ["Cd", -1.47, -1.48, -1.43], ["Cd", -1.53, 1.39, 1.45], ["Te", 3.17, -0.1, 3.2], ["Te", -0.11, 3.19, 3.21], ["Te", 3.2, 3.2, -0.06], ["Te", 0.01, 3.19, -3.25], ["Te", -3.28, 3.19, 0.02], ["Te", -3.25, -0.09, -3.23], ["Te", 3.22, -0.04, -3.28], ["Te", 3.21, -3.31, 0.0], ["Te", -0.06, -3.28, -3.25], ["Te", -0.02, -3.29, 3.24], ["Te", -3.27, -3.27, -0.03], ["Te", -3.31, -0.04, 3.25]]}}}, "notes": {"on all the methods": ["Charges from +4 to −2 were calculated, in a supercell of 54 atoms whose images lie 13.8 Å apart. There, at one mean-value k-point, away from Γ, VASP relaxed 105 defect structures with PBEsol, and then, with r²SCAN+rVV10, the best at each charge that the defect held. A relaxation stops, often at its first step in the second functional, once it is predicted to gain under 4 meV more in the first or 8 meV in the second (16 after its first step), and that gain is counted. One that runs out of steps may have up to 50 meV left. The size correction (after Kumagai and Oba) uses a static permittivity of 10.4. Of the structures in PBEsol, 60 began from random distortions, at charges of +4, +3, +2, +1, 0, −1 and −2, and two of these came to no usable end. Where PBEsol left other forms near the best there, the lowest few were relaxed in r²SCAN+rVV10 too. Last, twelve in PBEsol began from the best structure of a nearby charge. That stage, with its finds carried to nearby charges, lowered the first supercell's own state by 0.33 eV at +2. Since the first supercell's size can decide between close structures, two more of them, at a charge of +1, were relaxed in r²SCAN+rVV10 in a larger one too. No clearly lower state came of that.", "Only the nearest neighbours are listed, so longer bonds may be left out.", "Every value leaves out spin–orbit coupling, which in r²SCAN+rVV10 narrows the host's gap by 0.26 eV (22%).", "The host was relaxed with its symmetry kept. On a coarser k-mesh that both codes took, VASP's gap with the supercell's PAW files differs from our DFT code's in HSE06 by −0.092 eV (−5.8%), and in DD-RSH-CAM by −0.060 eV (−3.1%). The conduction-band bottom is set by our DFT code's gap, so depths below it from VASP's cells would change by as much against VASP's own.", "DD-RSH-CAM's share of exact exchange comes from the electronic permittivity in r²SCAN, and wasn't made self-consistent. Fitted to the screening in the random-phase approximation on r²SCAN's bands, its inverse range is 1.14 Å⁻¹.", "The search can still miss a lower structure. In 91 settled defects of a random sample, twelve further random starting structures at each charge that they held lowered the least energy at some Fermi level by over 0.1 eV in 11, in r²SCAN's first supercell. The median of those falls was 0.4 eV (17% of the gap), and the largest 1.9 eV. Counting unstable charges too, 27 of 424 states fell by over 0.1 eV. This record's values include no such further random structures.", "At a charge of +2, the stage with random starts replaced the search's earlier state, for a gain of under 0.5 eV. That earlier state didn't go on to any larger supercell or hybrid, where it could be the lower. ", "To scale any error here, 0.1 eV is 6.3% of this crystal's gap in HSE06. The tests and other runs of ours that the methods' notes cite mostly used earlier builds of the programs."], "on r²SCAN+rVV10": ["Aligned by the mean electrostatic potential, HSE06's valence-band top lies 0.25 eV below r²SCAN+rVV10's, and its conduction-band bottom 0.15 eV above r²SCAN+rVV10's, whose gap is 1.17 eV with the supercell's settings. Unless it is said below, a deep level stays put while those edges move, so its depth changes by that edge's shift.", "With r²SCAN+rVV10, VASP also relaxed the states that are stable or nearly so in a larger supercell, of 128 atoms whose images lie 18.4 Å apart, and corrected them likewise. That changed their energies by +0.04 eV at +4, +0.17 eV at +3, +0.04 eV at +2, +0.29 eV at +1, +0.15 eV at 0, +0.13 eV at −1, +0.08 eV at −1 with the hole trapped and −0.01 eV at −2. In that cell they and the perfect crystal were last relaxed with four k-points in place of one, which by itself changed their energies by up to 0.07 eV, except that a state with a trapped or a widely spread carrier kept one, and takes that change from a state without it. The results include those changes, while the structures and the relaxation that follows a capture are the first cell's. Any other charge takes the change of the nearest one that was repeated without a trapped carrier. Counting from the valence-band top, the first cell alone gave (+2/+1) at 0.15 eV; (+1/0) at 0.35 eV; (0/−1) unsettled at 0.72 eV; (−1/−2) at 1.41 eV.", "The level (+2/0) takes more than one electron at once, but there the charge +1 lies 0.09 eV higher, so near that a negative U isn't shown. The level (0/−1) isn't settled, since if the localised hole comes out too deep, it comes out too near the valence band. The crossing (0/−2) doesn't depend on that, and lies 0.98 eV above the valence-band top. At the level (−1/−2) the hole is localised on and around one Ge (one with 4 Cd neighbours). Its energy is taken from the orbital that it empties, in the distorted cell with that orbital filled, since r²SCAN would spread it out, and moves with the valence-band top from r²SCAN to HSE06.", "At a charge of −2, it has 4 Cd at 2.53 Å, where Te had 4 Cd at 2.82 Å. At a charge of 0, with two unpaired electrons and 41% of the atoms' spin on one Ge, it has 4 Cd at 2.59 to 2.74 Å, where Te had 4 Cd at 2.82 Å. At a charge of +2, it has 2 Cd at 2.50 to 2.80 Å and 2 Te at 2.77 Å, where Te had 4 Cd at 2.82 Å (of which 2 Cd are now 4.89 to 4.93 Å away), and lies 2.0 Å off the site, and one Cd atom has moved 1.4 Å off its site. At a charge of −1 the defect has the localised hole. 33% of its orbital is on one Ge, with 25% in all on two Cd and 19% in all on two Te, up to 4.5 Å away. The Ge's 4 bonds to Cd, of 2.53 Å, lengthen by between 0.02 and 0.10 Å. The Ge moves 0.20 Å relative to those neighbours.", "At a charge of +4 it or the atoms near it can rearrange, but the best such structure that was found misses being stable by 0.06 eV where it comes nearest: it has 3 Te at 2.83 Å, where Te had 4 Cd at 2.82 Å (of which 4 Cd are now 3.57 to 6.03 Å away), and lies 2.6 Å off the site, and 4 Cd atoms have moved 0.6 to 0.7 Å away from the defect's site.", "At a charge of +2 the defect can capture an electron from the conduction-band bottom, which frees 1.18 eV. The atoms then rearrange, by 38.1 amu^½ Å in mass-weighted distance, and give 1.45 eV to phonons. Of that relaxation, 0.09 eV is the correction for the cell's size, mostly for the ions' polarisation beyond it. The motion and its forces are only those within the cell. An atom moves by 1.5 Å or more, even to the nearest copy of the final structure. Any error in HSE06's gap passes into these energies. So this capture's relaxation probably includes a step from one well to another, which one pair of parabolas doesn't describe, and no phonon energy, Huang–Rhys factor, barrier or width is given. This capture is at the level (+2/+1), 0.40 eV above the valence-band top and 1.18 eV below the conduction-band bottom. That isn't among the levels above, since the state at a charge of +1 misses being stable by 0.09 eV where it comes nearest. In that state, with one unpaired electron and 41% of the atoms' spin on one Ge, it has 4 Cd at 2.69 to 2.89 Å and 1 Te at 2.76 Å, where Te had 4 Cd at 2.82 Å, and lies 0.8 Å off the site, and one Te atom has moved 1.2 Å towards the defect's site. With the atoms held, the captured electron's level lies near its band as the supercell's own run has that, which needn't be at the edge from which these energies count. So it may be mixed with that band's states, which would weaken the forces, and the phonons' energy, the Huang–Rhys factor and any emission's width aren't settled. In our tests of an earlier version of this method in GaN, emission peaks were 0.15 to 0.9 eV too low, or 4 to 26% of its gap. In r²SCAN+rVV10 a larger supercell with four k-points makes the relaxation energy 26% lower. With those four the defect's level is a partly filled band, which can hide a real Jahn–Teller distortion, so that cell's value may itself be too low. Neither cell's value is known to be right. This capture's own is the first cell's, so it and the distance, Huang–Rhys factor, barrier and emission that go with it can't be trusted. The zero-phonon line doesn't depend on it.", "The spin isn't settled, since in the first supercell, with no unpaired electrons the charge of 0 lies only about 0.04 eV higher than with two.", "These numbers aren't settled, and are only for information. Counted from the valence-band top, the runs put the level (0/−1) at 0.65 eV.", "The size correction reaches 1.6 eV in the first supercell, so the energy at a charge of +4 is less sure. In GaN, two holes that spread as far over their neighbours as this one still came out about 0.2 eV too deep, or 6% of its gap, in the larger supercell.", "The chemical potentials rest on energies at 0 K in r²SCAN+rVV10, by our DFT code, of the elements, the host and any competing phases, each relaxed within its symmetry and searched for lower magnetic states in small cells. Those phases were picked from lists of known and predicted crystals by earlier calculations and learned potentials' estimates, so one may have been missed. Unmeasured cells that seem to be only the host with a little of the guest weren't counted.", "At a charge of +2 it has moved so far that it is really an interstitial beside a vacancy."], "on HSE06": ["Our DFT code then relaxed the perfect cell and nine of the defect's structures in HSE06, on the same lattice but without dispersion forces. The perfect cell's atoms hardly moved. The valence-band top is the perfect cell's highest level, moved by HSE06's step from its k-point to the true top, and the gap of 1.6 eV is HSE06's by our DFT code.", "At each structure's end our DFT code searched for a lower electronic state, with the net spin free. The atoms were held in that search, so it can miss a state that is lower only once they have moved. For the states that count it found none more than 0.03 eV lower.", "With r²SCAN+rVV10, VASP also relaxed the states that are stable or nearly so in a larger supercell, of 128 atoms whose images lie 18.4 Å apart, and corrected them likewise. That changed their energies by +0.04 eV at +4, +0.17 eV at +3, +0.04 eV at +2, +0.29 eV at +1, +0.15 eV at 0, +0.08 eV at −1 and −0.01 eV at −2. In that cell they and the perfect crystal were last relaxed with four k-points in place of one, which by itself changed their energies by up to 0.07 eV, except that a state with a trapped or a widely spread carrier kept one, and takes that change from a state without it. HSE06 wasn't run in that cell, and its energies at those charges are given the same changes. Any other charge takes the change of the nearest one that was repeated without a trapped carrier. Where its own hole is spread and not trapped, that state takes the change of the one without it.", "As the Fermi level rises through the gap, the defect's charge goes from +4 to +2, then 0, then −1, then −2. (+4/+2) lies 0.07 eV above the valence-band top and 1.50 eV below the conduction-band bottom. It takes more than one electron at once (negative U), and there the charge +3 lies 0.23 eV higher. (+2/0) lies 0.44 eV above the valence-band top and 1.13 eV below the conduction-band bottom. It takes more than one electron at once (negative U), and there the charge +1 lies 0.21 eV higher. (0/−1) lies 0.74 eV above the valence-band top and 0.84 eV below the conduction-band bottom. (−1/−2) lies 1.29 eV above the valence-band top and 0.29 eV below the conduction-band bottom.", "Counting from the valence-band top, the study from r²SCAN+rVV10's energies, in the same gap, has (+2/0) at 0.30 eV; (0/−1) unsettled at 0.65 eV; (−1/−2) at 1.31 eV. That study's energy at a charge of −1 isn't plain r²SCAN's, whose self-interaction tends to spread a carrier. The trapped hole's energy is taken from its orbital, as calculated in the same structure without that carrier.", "At a charge of −2, it has 4 Cd at 2.53 Å, where Te had 4 Cd at 2.82 Å. At a charge of −1, with one unpaired electron and 41% of the atoms' spin on one Ge, it has 4 Cd at 2.55 to 2.66 Å, where Te had 4 Cd at 2.82 Å. At a charge of 0, it has 4 Cd at 2.60 to 2.84 Å and 1 Te at 2.78 Å, where Te had 4 Cd at 2.82 Å, and lies 0.8 Å off the site, and one Te atom has moved 1.2 Å towards the defect's site. At a charge of +2, it has 2 Cd at 2.51 to 2.81 Å and 2 Te at 2.75 Å, where Te had 4 Cd at 2.82 Å (of which 2 Cd are now 4.89 to 4.93 Å away), and lies 2.0 Å off the site, and one Cd atom has moved 1.4 Å off its site. At a charge of +4, it has 3 Te at 2.79 Å, where Te had 4 Cd at 2.82 Å (of which 4 Cd are now 3.60 to 6.04 Å away), and lies 2.6 Å off the site, and 4 Cd atoms have moved 0.6 to 0.7 Å away from the defect's site.", "The defect's own relaxation in HSE06 gained 0.01 eV at +4, 0.01 eV at +3, 0.01 eV at +2, 0.02 eV at +1, 0.01 eV at 0, 0.01 eV at −1 and 0.01 eV at −2. With self-interaction taken out, the study in r²SCAN traps a hole 1.31 eV from the valence-band top, at a charge of −1. Methods can differ by half an eV or more on such a carrier, even on one structure.", "At a charge of 0 the defect can capture an electron from the conduction-band bottom, which frees 0.84 eV. The atoms then move, by 27.8 amu^½ Å in mass-weighted distance. Any error in HSE06's gap passes into these energies. With the atoms held, the captured electron's level lies near its band as the supercell's own run has that, which needn't be at the edge from which these energies count. So it may be mixed with that band's states, which would weaken the forces, and the relaxation energy, the phonons' energy, the Huang–Rhys factor, the barrier and any emission aren't settled. This hybrid's light, as it's calculated here, wasn't checked against measurement. This capture's relaxation rests on one k-point in the first supercell, and has no usable check on more. ", "That near the valence-band top, and at so high a charge, (+4/+2) may not lie in the gap at all, given the error of the correction for the cell's size. That near the conduction-band bottom, and at so high a charge, (−1/−2) may not lie in the gap at all, given the error of the correction for the cell's size.", "No charge more positive than +4 was calculated, though it may reach one, so a level may be missing, and the formation energy too high.", "At a charge of +2 and +4 it has moved so far that it is really an interstitial beside a vacancy."], "on DD-RSH-CAM": ["Our DFT code then relaxed the perfect cell and nine of the defect's structures in DD-RSH-CAM, on the same lattice but without dispersion forces. The perfect cell's atoms hardly moved. The valence-band top is the perfect cell's highest level, moved by DD-RSH-CAM's step from its k-point to the true top, and the gap of 2.0 eV is DD-RSH-CAM's by our DFT code. DD-RSH-CAM's share of exact exchange falls from 100% at short range to 13% at long range, which is the inverse of the crystal's electronic permittivity, and is half way between at 0.4 Å.", "At each structure's end our DFT code searched for a lower electronic state, with the net spin free. The atoms were held in that search, so it can miss a state that is lower only once they have moved. For the states that count it found none more than 0.03 eV lower.", "With r²SCAN+rVV10, VASP also relaxed the states that are stable or nearly so in a larger supercell, of 128 atoms whose images lie 18.4 Å apart, and corrected them likewise. That changed their energies by +0.04 eV at +4, +0.17 eV at +3, +0.04 eV at +2, +0.29 eV at +1, +0.15 eV at 0, +0.08 eV at −1 and −0.01 eV at −2. In that cell they and the perfect crystal were last relaxed with four k-points in place of one, which by itself changed their energies by up to 0.07 eV, except that a state with a trapped or a widely spread carrier kept one, and takes that change from a state without it. DD-RSH-CAM wasn't run in that cell, and its energies at those charges are given the same changes. Any other charge takes the change of the nearest one that was repeated without a trapped carrier. Where its own hole is spread and not trapped, that state takes the change of the one without it.", "As the Fermi level rises through the gap, the defect's charge goes from +4 to +2, then 0, then −1, then −2. (+4/+2) lies 0.22 eV above the valence-band top and 1.75 eV below the conduction-band bottom. It takes more than one electron at once (negative U), and there the charge +3 lies 0.24 eV higher. (+2/0) lies 0.62 eV above the valence-band top and 1.34 eV below the conduction-band bottom. It takes more than one electron at once (negative U), and there the charge +1 lies 0.18 eV higher. (0/−1) lies 0.96 eV above the valence-band top and 1.00 eV below the conduction-band bottom. (−1/−2) lies 1.52 eV above the valence-band top and 0.44 eV below the conduction-band bottom.", "Counting from the valence-band top, the study from r²SCAN+rVV10's energies, in HSE06's gap of 1.6 eV, has (+2/0) at 0.30 eV; (0/−1) unsettled at 0.65 eV; (−1/−2) at 1.31 eV. That puts (+2/0) 1.27 eV and (−1/−2) 0.26 eV below HSE06's conduction-band bottom. That study's energy at a charge of −1 isn't plain r²SCAN's, whose self-interaction tends to spread a carrier. The trapped hole's energy is taken from its orbital, as calculated in the same structure without that carrier.", "At a charge of −2, it has 4 Cd at 2.53 Å, where Te had 4 Cd at 2.82 Å. At a charge of −1, with one unpaired electron and 43% of the atoms' spin on one Ge, it has 4 Cd at 2.56 to 2.66 Å, where Te had 4 Cd at 2.82 Å. At a charge of 0, it has 4 Cd at 2.61 to 2.85 Å and 1 Te at 2.78 Å, where Te had 4 Cd at 2.82 Å, and lies 0.8 Å off the site, and one Te atom has moved 1.2 Å towards the defect's site. At a charge of +2, it has 2 Cd at 2.53 to 2.81 Å and 2 Te at 2.74 Å, where Te had 4 Cd at 2.82 Å (of which 2 Cd are now 4.87 to 4.91 Å away), and lies 2.0 Å off the site, and one Cd atom has moved 1.5 Å off its site. At a charge of +4, it has 3 Te at 2.78 Å, where Te had 4 Cd at 2.82 Å (of which 4 Cd are now 3.58 to 6.00 Å away), and lies 2.6 Å off the site, and 4 Cd atoms have moved 0.6 to 0.7 Å away from the defect's site.", "The defect's own relaxation in DD-RSH-CAM gained 0.01 eV at +4, 0.01 eV at +3, 0.01 eV at +2, 0.03 eV at +1, 0.02 eV at 0, 0.01 eV at −1 and 0.01 eV at −2. With self-interaction taken out, the study in r²SCAN traps a hole 1.31 eV from the valence-band top, at a charge of −1. Methods can differ by half an eV or more on such a carrier, even on one structure.", "At a charge of 0 the defect can capture an electron from the conduction-band bottom, which frees 1.00 eV. The atoms then move, by 28.0 amu^½ Å in mass-weighted distance. Any error in DD-RSH-CAM's gap passes into these energies. With the atoms held, the captured electron's level lies near its band as the supercell's own run has that, which needn't be at the edge from which these energies count. So it may be mixed with that band's states, which would weaken the forces, and the relaxation energy, the phonons' energy, the Huang–Rhys factor, the barrier and any emission aren't settled. This hybrid's light, as it's calculated here, wasn't checked against measurement. This capture's relaxation rests on one k-point in the first supercell, and has no usable check on more. ", "That near the valence-band top, and at so high a charge, (+4/+2) may not lie in the gap at all, given the error of the correction for the cell's size.", "No charge more positive than +4 was calculated, though it may reach one, so a level may be missing, and the formation energy too high.", "At a charge of +2 and +4 it has moved so far that it is really an interstitial beside a vacancy."]}, "run_times": ["HSE06 single point, with a search for lower states, in our DFT code, 2 runs (54 atoms): 305 to 442 s each on 8 vCPUs (AMD EPYC).", "HSE06 relaxation, with a search for lower states, in our DFT code, 11 runs (54 atoms): 151 to 1,905 s each on 8 vCPUs (AMD EPYC, Intel Xeon).", "HSE06 band edges of the host in our DFT code (2 atoms): 4 s on 16 vCPUs (AMD EPYC).", "DD-RSH-CAM single point, with a search for lower states, in our DFT code, 2 runs (54 atoms): 445 to 529 s each on 8 vCPUs (AMD EPYC).", "DD-RSH-CAM relaxation, with a search for lower states, in our DFT code, 11 runs (54 atoms): 184 to 2,205 s each on 8 vCPUs (AMD EPYC, Intel Xeon).", "DD-RSH-CAM band edges of the host in our DFT code (2 atoms): 7 s on 16 vCPUs (AMD EPYC).", "HSE06 single point of a reference in our DFT code, 2 runs (2 to 3 atoms): 16 to 22 s each on 8 vCPUs (AMD EPYC).", "r²SCAN+rVV10 single point, with a search for lower states, in our DFT code, 5 runs (54 atoms): 49 to 231 s each on 8 vCPUs (AMD EPYC, Intel Xeon).", "r²SCAN+rVV10 single point of a reference in our DFT code, 2 runs (2 to 3 atoms): 8 to 12 s each on 8 vCPUs (AMD EPYC, Intel Xeon)."]}